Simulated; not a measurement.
{"formula": "Au5Zn4Bi", "space_group": "P4/mmm", "property": "relaxed structure and formation energy", "method": {"name": "r²SCAN", "program": "dft", "known_error": "On alloys and other crystals with few anions or none in our tests, it missed measured formation enthalpies by 0.05 eV per atom and volumes by 1.5% on average. Its competing phases and elements may have used any of our builds. Put on one zero, their energies agreed within 0.13 meV per atom in nine of ten, but about one magnetic run in fifty ended in another state."}, "notes": ["A learned potential took the relaxation's first steps, and DFT finished it. No distortion of lower symmetry was looked for, except any that an order of spins or orbitals brings, so the crystal may be unstable against one.", "The values with spin–orbit coupling rest on a further run, with no atom moved. All the others leave it out.", "The hull is built from a list of measured and predicted phases of these elements, in the same method. Most of those were relaxed by a learned potential and then loosely by DFT, which in a few left the potential's cell as it was.", "In our tests the cohesive energies of 22 transition metals missed by 0.4 eV per atom on average, and a compound carries its elements' errors in proportion.", "Without spin–orbit coupling, which lowers free atoms of Tl, Pb, Bi and Po, the cohesive energy is too high.", "The states at the Fermi level are averaged over about 0.1 eV.", "A label such as Au1 counts that element's sites, in the structure's order.", "The formation energy is relative to fcc Au, hcp Zn and rhombohedral Bi.", "Our list of phases has no other structure of this formula, so none was compared."], "structure": {"cell": {"a": 3.213, "c": 16.815}, "sites": [["Au", "1a", 0, 0, 0], ["Au", "2g", 0, 0, 0.1809], ["Au", "2g", 0, 0, 0.3584], ["Zn", "2h", 0.5, 0.5, 0.0911], ["Zn", "2h", 0.5, 0.5, 0.2731], ["Bi", "1d", 0.5, 0.5, 0.5]], "relaxed_in": "r²SCAN", "before_relaxation": {"source": "a calculated one from the Alexandria database", "space_group": "P4/mmm", "cell": {"a": 3.273, "c": 16.717}, "sites": [["Au", "1a", 0, 0, 0], ["Au", "2g", 0, 0, 0.1828], ["Au", "2g", 0, 0, 0.3618], ["Zn", "2h", 0.5, 0.5, 0.0916], ["Zn", "2h", 0.5, 0.5, 0.2756], ["Bi", "1d", 0.5, 0.5, 0.5]]}}, "values": {"formation_energy_eV_per_atom": -0.134, "energy_above_hull_meV_per_atom": 59, "cohesive_energy_eV_per_atom": 2.66, "band_gap_eV": 0.0, "states_at_fermi_level_per_eV_per_atom": 0.25, "unenhanced_sommerfeld_coefficient_mJ_per_K2_per_mol_of_atoms": 0.59, "density_g_per_cm3": 13.92, "volume_Å3_per_atom": 17.36, "magnetic_order": "none", "formation_energy_with_spin_orbit_eV_per_atom": -0.128, "band_gap_with_spin_orbit_eV": 0.0, "states_at_fermi_level_with_spin_orbit_per_eV_per_atom": 0.23, "dimensions_of_bonding": 3, "is_polar": false, "nearest_neighbours_Å": {"Au–Zn": 2.69, "Bi–Bi": 3.21}, "neighbours": {"Au1": "8 Zn at 2.74 Å and 6 Au (2 at 3.04 and 4 at 3.21 Å)", "Au2": "8 Zn (4 at 2.73 and 4 at 2.75 Å) and 6 Au (1 at 2.99, 1 at 3.04 and 4 at 3.21 Å)", "Au3": "4 Zn at 2.69 Å, 5 Au (1 at 2.99 and 4 at 3.21 Å) and 4 Bi at 3.29 Å", "Zn1": "8 Au (4 at 2.73 and 4 at 2.74 Å) and 6 Zn (2 at 3.06 and 4 at 3.21 Å)", "Zn2": "8 Au (4 at 2.69 and 4 at 2.75 Å) and 1 Zn at 3.06 Å", "Bi": "4 Bi at 3.21 Å and 8 Au at 3.29 Å [cuboctahedron]"}, "shortest_distances_of_other_pairs_Å": {"Zn–Bi": 3.81}, "lowest_mixture_of_other_formulas": [{"formula": "AuZn", "space_group": "P2_13", "share_of_atoms": 0.5, "formation_energy_eV_per_atom": -0.232, "structure_is_by_analogy": true}, {"formula": "Au5Zn3", "space_group": "Ibam", "share_of_atoms": 0.4, "formation_energy_eV_per_atom": -0.192, "structure_is_from": "the Materials Project"}, {"formula": "Bi", "share_of_atoms": 0.1}], "energy_above_that_mixture_meV_per_atom": 59}, "notes_on_the_results": {"notes": ["The AuZn in the mixture lies 10 meV per atom below a measured form, which is in space group Pm-3m (COD 1510322).", "No lower state came from starting with parallel spins."]}, "run_times": {"relaxation_and_ground_state": ["The learned potential PET-MAD, first guess at the structure, which DFT may not use (10 atoms): 13 s on 4 vCPUs (AMD EPYC).", "r²SCAN single point, 4 runs (10 atoms): from 10 s (256 k-points, light settings) to 18 s (256 k-points, spin-polarised, light settings) on 4 vCPUs (AMD EPYC), summing to 54 s.", "r²SCAN relaxation, 3 runs (10 atoms): from 9 s (256 k-points, 4 steps) to 18 s (256 k-points, 8 steps) on 16 vCPUs (AMD EPYC), summing to 38 s.", "r²SCAN single point with band energies (10 atoms, 288 k-points, bands at 145 k-points): 10 s on 16 vCPUs (AMD EPYC).", "r²SCAN single point with density of states (10 atoms, 98 k-points, 784-point k-mesh for the density of states): 14 s on 4 vCPUs (AMD EPYC).", "r²SCAN+SOC single point with density of states (10 atoms, 98 k-points, 784-point k-mesh for the density of states): 21 s on 16 vCPUs (AMD EPYC).", "Together these used 24 vCPU-minutes."]}}